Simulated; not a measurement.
{"formula": "Ag2Cu(SeO3)2", "space_group": "C2/m", "property": "Bader charges", "method": {"name": "r²SCAN+U+rVV10 (U = 3 eV on Cu), with Bader's analysis of the density", "program": "our DFT code", "known_error": "In our tests on over 100 crystals, our DFT code's and VASP's mean charges of an element differed by 0.01 e in the median, and by about 0.3 e at most, in perchlorates, where our DFT code's match a calculation with all the electrons."}, "notes": ["A Bader charge is not an oxidation state: in a salt it's usually smaller, and in an alloy it also counts how the atoms share the space.", "Our own script averages the atoms' charges, and gives any maximum of the density on a bond between two like atoms of a non-metal or metalloid to those atoms.", "The remaining notes are on the crystal's structure and ground state.", "In our tests on ten oxides and oxychlorides of divalent Cu, the gap in r²SCAN with a U missed measured ones by 0.4 eV on average, and was from 1.0 too narrow to 0.4 too wide.", "r²SCAN+U+rVV10 can choose the wrong magnetic order, or give one to a crystal that really has none.", "Where Cu is beyond divalent, the gap and the moments can be false: r²SCAN with a U gave both to LaCuO₃, whose films are paramagnetic metals (Wang et al., arXiv:2504.07369, 2025)."], "caution": "The crystal's structure or ground state is in some doubt; see the notes after the results.", "values": {"mean_charges_e": {"Ag": 0.69, "Cu": 1.22, "Se": 2.03, "O": -1.11}, "mean_basin_volumes_Å3": {"Ag": 19.8, "Cu": 12.7, "Se": 16.2, "O": 12.8}}, "structure": {"cell": {"a": 11.225, "b": 5.227, "c": 7.73, "beta": 134.52}, "sites": [["Ag", "4i", 0.3914, 0, 0.2328], ["Cu", "2a", 0, 0, 0], ["Se", "4i", 0.2494, 0, 0.6801], ["O", "4i", 0.3512, 0, 0.5966], ["O", "8j", 0.1693, 0.2511, 0.1145]], "relaxed_in": "r²SCAN+U+rVV10 (U = 3 eV on Cu)", "starting_structure": "a calculated one from the Alexandria database"}, "ground_state": {"method": "r²SCAN+U+rVV10", "program": "our DFT code", "energy_above_hull_meV_per_atom": 63, "magnetic_order": "ferromagnetic", "kind_of_order_is_decided_in_this_method": false}, "notes_on_the_results": {"notes": ["The remaining notes are on the crystal's structure and ground state.", "The crystal's strongest bonds, judged by their lengths, formed layers before its relaxation, and now form a three-dimensional network.", "The magnetic order is undecided, since the lowest states are too close to rank with confidence.", "The gap depends on the order: in r²SCAN+U+rVV10 and on the same k-points, another state, with opposed spins and no net moment, has a gap that is 0.09 eV wider."]}, "run_times": {"this_property": ["Our DFT code, r²SCAN+U+rVV10 single point with Bader charges (11 atoms, 256 k-points, spin-polarised): 32 s on 16 vCPUs (AMD EPYC)."]}}